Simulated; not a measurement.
{"formula": "Rb2Cr2O7", "space_group": "C2/c", "property": "Bader charges", "method": {"name": "r²SCAN, with Bader's analysis of the density", "program": "our DFT code", "known_error": "In our tests on over 100 crystals, our DFT code's and VASP's mean charges of an element differed by 0.01 e in the median, and by about 0.3 e at most, in perchlorates, where our DFT code's match a calculation with all the electrons."}, "notes": ["Sites are numbered by element in the order of the structure's list, and are given only where an element's atoms differ by 0.05 e or more.", "A Bader charge is not an oxidation state: in a salt it's usually smaller, and in an alloy it also counts how the atoms share the space.", "Our own script averages the atoms' charges, and gives any maximum of the density on a bond between two like atoms of a non-metal or metalloid to those atoms.", "The remaining notes are on the crystal's structure and ground state.", "In a chromate or an alkali metal's vanadate, the gap in r²SCAN can be too wide, as four were by 15 to 23% in our tests."], "structure": {"cell": {"a": 13.326, "b": 7.605, "c": 7.712, "beta": 91.57}, "sites": [["Rb", "8f", 0.1461, 0.1453, 0.3516], ["Cr", "8f", 0.101, 0.3289, 0.859], ["O", "4e", 0, 0.5632, 0.25], ["O", "8f", 0.0585, 0.2016, 0.0073], ["O", "8f", 0.1583, 0.2093, 0.7203], ["O", "8f", 0.1763, 0.4737, 0.9397]], "relaxed_in": "r²SCAN", "starting_structure": "a measured one from the Crystallography Open Database"}, "values": {"mean_charges_e": {"Rb": 0.91, "Cr": 2.18, "O": -0.88}, "charges_of_unlike_sites_e": {"O1": -1.01, "O2": -0.87, "O3": -0.87, "O4": -0.84}, "mean_basin_volumes_Å3": {"Rb": 25.8, "Cr": 7.4, "O": 18.3}}, "ground_state": {"method": "r²SCAN", "program": "our DFT code", "energy_above_hull_meV_per_atom": 0, "magnetic_order": "none"}, "run_times": {"this_property": ["Our DFT code, r²SCAN single point with Bader charges (22 atoms, 120 k-points): 14 s on 16 vCPUs (AMD EPYC)."]}}